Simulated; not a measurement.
{"formula": "CsH2PO4", "space_group": "P2_1/m", "property": "relaxed structure and ground state", "method": {"name": "PBE+D3", "program": "dft", "in_general": "The crystal is relaxed with density functional theory in a plane-wave PAW code, using PBE+D3, with spin. That is PBE, a GGA functional, with the D3(BJ) correction for dispersion forces. DFT starts from a learned potential's guess (PET-MAD or PET-OMat) where that lies near the starting structure, and from the starting structure too where the guess goes far. A few collinear magnetic orders are tried wherever a moment survives, and the relaxation keeps the starting symmetry unless such an order lowers it. All this is at 0 K, for perfectly ordered crystals, without zero-point energy, spin–orbit coupling or a Hubbard U.", "caveats": ["In the real crystal, the H of each of the shortest hydrogen bonds lies in one of two places at random. Here it lies midway between them."]}, "structure": {"cell": {"a": 4.927, "b": 6.343, "c": 7.925, "beta": 108.61}, "sites": [["Cs", "2e", 0.4646, 0.25, 0.7355], ["H", "2a", 0, 0, 0], ["H", "2e", 0.6761, 0.25, 0.3518], ["P", "2e", 0.0306, 0.25, 0.234], ["O", "2e", 0.3526, 0.25, 0.322], ["O", "2e", 0.8936, 0.25, 0.3911], ["O", "4f", 0.0843, 0.5481, 0.8784]], "relaxed_in": "PBE+D3", "starting_structure": "a calculated one from the Materials Project", "before_relaxation": {"space_group": "P2_1/m", "cell": {"a": 4.949, "b": 6.589, "c": 8.039, "beta": 107.82}, "sites": [["Cs", "2e", 0.4494, 0.25, 0.7318], ["H", "2a", 0, 0, 0], ["H", "2e", 0.6723, 0.25, 0.345], ["P", "2e", 0.0316, 0.25, 0.2298], ["O", "2e", 0.3501, 0.25, 0.318], ["O", "2e", 0.8885, 0.25, 0.3828], ["O", "4f", 0.0796, 0.5555, 0.8802]]}}, "values": {"volume_Å3_per_atom": 14.67, "density_g_per_cm3": 3.25, "formation_energy_eV_per_atom": -1.878, "band_gap_eV": 5.3, "least_direct_gap_eV": 5.41, "magnetic_order": "none"}, "measured": ["Measured at an unlisted temperature, in space group P2_1: a = 4.883 Å, b = 6.372 Å, c = 7.906 Å and β = 107.73° (Itoh et al., Journal of the Physical Society of Japan 52, 2626, 1983; COD 1535907). That crystal had deuterium in place of hydrogen. The relaxed volume is 0.2% larger. The relaxed crystal is more symmetric than the measured one: its cell's shape differs by strains of up to 1.1%, and its atoms are displaced by up to 0.20 Å."], "notes_on_the_results": {"notes": ["Relaxed CsH₂PO₄: space group P2_1/m, 16 atoms in the primitive cell, 14.67 Å³ per atom, 3.25 g/cm³", "Neighbours: Cs has 13 O at 3.12 to 3.95 Å. H1 has 2 O at 1.20 Å (180° apart). H2 has 1 O at 1.02 Å, and faces 1 O at 1.54 Å (O–H···O 171°). P has 4 O (1 at 1.52, 2 at 1.56 and 1 at 1.59 Å). O1 has 1 P at 1.52 Å and 3 Cs (1 at 3.14 and 2 at 3.37 Å). O2 has 1 H at 1.02 Å, 1 P at 1.59 Å and 4 Cs (1 at 3.23, 2 at 3.61 and 1 at 3.95 Å). O3 has 1 H at 1.20 Å, 1 P at 1.56 Å and 3 Cs (1 at 3.12, 1 at 3.41 and 1 at 3.46 Å). The shortest Cs–P distance is 3.87 Å.", "Formation energy: −1.878 eV per atom, from bcc Cs (space group Im-3m), H₂ molecules, black P (space group Cmce; measured enthalpies start from red P or else from white P, which lies higher) and O₂ molecules.", "Magnetism: no moments survive from a start with parallel spins.", "Band gap (PBE+D3): 5.30 eV, indirect, from the zone-boundary point k = (0.5, 0, 0) to Γ. The least direct gap is 5.41 eV, at Γ. Here k is in the reciprocal axes of the conventional cell."]}, "run_times": {"this_calculation": ["The learned potential PET-MAD, first guess at the structure, which DFT may not use (16 atoms): 13 s on 4 vCPUs (Intel Xeon).", "PBE+D3 single point, 2 runs (16 atoms): 6 s (40 k-points, spin-polarised) and 8 s (162 k-points) on 4 vCPUs (AMD EPYC).", "PBE+D3 relaxation (16 atoms, 40 k-points, 7 steps): 8 s on 4 vCPUs (AMD EPYC).", "PBE+D3 single point with band energies (16 atoms, 40 k-points, bands at 104 k-points): 9 s on 16 vCPUs (Intel Xeon).", "PBE+D3 single point with band energies (16 atoms, 40 k-points, bands at 26 k-points): 5 s on 4 vCPUs (AMD EPYC).", "s-dftd3, D3 dispersion energies at several volumes (16 atoms): 1 s on 4 vCPUs (Intel Xeon).", "Together these used 5.1 vCPU-minutes."]}}